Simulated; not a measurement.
{"material": "amorphous SiO₂/largely crystalline HfO₂ with an oxide layer of 75% La and 25% Tl", "family": "dipole layers between amorphous silica and largely crystalline hafnia", "design": {"dopant": "Tl", "codopant": "La", "share": 75}, "added_cations_1e14_per_cm2": {"La": 5.44, "Tl": 1.81}, "method": "Learned potentials made this structure. NEP89 quenched the two films, and PET-MAD relaxed them, and then, with every mass set to 25 u, melted the middle of the stack at 5000 K, held it at 3200 K for 4.5 ps, cooled it to 1400 K in 9 ps and then to 100 K, and relaxed it. r²SCAN at 500 eV (PAW, Γ point, dipole correction) then relaxed it for up to 12 steps, towards 0.12 eV/Å. Atoms tagged 0 stayed where the potentials put them, and those tagged 2 moved as one body. The undoped stacks' and crystalline oxides' values were calculated beforehand in the DFT code, with the same PAW files. A threshold shift is the vacuum step of a blank, which is the same stack with a layer of HfO₂, less this stack's.", "check_against_measurements": "This method missed its check: for six elements, differences between mean shifts were 0.32 V off, where 0.25 was allowed and predicting no change gives 0.44. That supports a large change's direction, and not its size. The other quantities are unchecked. No measured shift was compared for Tl.", "limits": "There is no silicon channel, gate metal or fixed charge, and the layer was put at the interface by hand. The potentials have no explicit long-range electrostatics. PET-MAD's energies favour large dipoles more than r²SCAN's do, so it probably exaggerates differences between layers. The slab's free faces can set its gap. The melt's height is fixed by an assumed volume for each oxide, which the added thickness mostly repeats.", "note": "This is one small glass. Its step scatters from glass to glass by 0.6 to 1.2 V, depending on the layer, so only the mean of many is a prediction. A state's shares are as the DFT code divides it among the atoms, and another division would give other shares.", "zero_of_the_shifts": "The blank only adds HfO₂ to HfO₂, which should shift nothing, yet its vacuum step lies 0.26 ± 0.05 V from that of the stack with no layer, for an unknown cause. So the zero of these shifts is unsure by about that much, and those from the blank were mostly more negative than the measured ones.", "threshold_shift_of_all_cells_V": {"mean": -0.825, "standard_error": 0.069, "cells": 127, "mean_from_the_stack_with_no_layer": -0.556}, "r2SCAN": {"vacuum_step_hafnia_less_silica_eV": -0.965, "slab_gap_eV": 3.972, "highest_filled_state_shares": {"O": 0.96, "Si": 0.0, "Hf": 0.04, "La": 0.0, "Tl": 0.0}, "lowest_empty_state_shares": {"O": 0.29, "Si": 0.01, "Hf": 0.04, "La": 0.38, "Tl": 0.29}, "threshold_shift_V": -0.876, "largest_force_left_eV_per_angstrom": 0.088, "dopants": {"La": {"effective_coordination_number": 5.49, "oxygen_bond_angstrom": 2.43, "share_of_its_oxygens_on_Si": 0.54, "share_of_its_oxygens_on_Hf": 0.62}, "Tl": {"effective_coordination_number": 3.83, "oxygen_bond_angstrom": 2.654, "share_of_its_oxygens_on_Si": 0.75, "share_of_its_oxygens_on_Hf": 0.25}}, "Si_O_Si_bridges": 41, "oxygens_on_one_Si": 14, "O_O_bonds": 0}, "structure_from_the_learned_potentials": {"cell_angstrom": [10.5, 10.5, 30.0], "elements": "O Si O Si O O Si Si O Si O Si O O O O Si O O O O Si Si O O O Si O O O O O Si O O O O Si O O O O Si O O Si Si Si O O O Si O O Si O O O O O O Si Si O O O O O Si Si Si Si O Hf O O Hf O O O Hf Hf O O O Hf O Hf O Hf O O Hf O O O O Hf O O O O O Hf Hf O O Hf Hf O O Hf Hf O Hf O O Hf O O O O O O O O Hf O Hf O Hf O O O O O O Hf O O O Hf Hf Hf O O La La La Tl O La Tl O O La O O La O O O", "tags": "001110000111110001010111100110010101011101101011111100110110000000000011112222222112121111212222121111112121222222222121111222211122121211112111111111111111111111", "positions_angstrom": [[10.264, 2.8, 5.614], [2.263, 7.018, 7.158], [8.822, 1.413, 15.042], [6.213, 1.406, 11.505], [1.324, 7.506, 16.44], [3.798, 2.827, 8.403], [10.419, 5.594, 7.654], [8.931, 3.667, 6.123], [3.517, 6.931, 6.155], [2.734, 1.307, 14.886], [3.86, 0.685, 9.963], [4.184, 2.276, 9.855], [6.693, 6.307, 12.626], [4.327, 8.623, 10.122], [2.628, 7.058, 8.739], [5.298, 7.05, 7.979], [6.586, 6.3, 8.571], [2.888, 2.602, 15.883], [7.691, 7.498, 8.636], [8.796, 6.554, 10.811], [1.378, 5.684, 6.975], [2.043, 3.795, 16.6], [4.916, 9.564, 15.4], [9.195, 2.511, 10.123], [0.451, 0.178, 11.302], [4.754, 1.205, 6.462], [3.985, 2.627, 6.799], [6.109, 10.357, 11.04], [9.917, 2.726, 12.784], [5.816, 10.239, 8.432], [1.142, 0.468, 6.244], [4.642, 8.439, 14.312], [9.658, 3.0, 8.684], [2.592, 1.861, 13.348], [2.437, 2.69, 6.25], [1.402, 0.46, 15.173], [10.167, 6.987, 8.43], [7.456, 5.752, 11.37], [5.791, 2.37, 10.234], [5.114, 1.76, 12.645], [7.506, 3.908, 5.336], [1.682, 8.458, 10.703], [5.025, 10.034, 9.872], [3.308, 9.922, 7.554], [2.666, 4.223, 18.02], [5.055, 7.336, 6.392], [0.596, 9.567, 10.166], [9.059, 7.502, 9.505], [6.464, 5.667, 10.059], [7.708, 1.662, 12.048], [9.59, 8.905, 10.054], [1.254, 6.423, 15.172], [1.452, 8.335, 6.65], [1.031, 9.946, 8.651], [3.014, 7.652, 10.196], [3.365, 3.018, 11.05], [5.306, 8.948, 6.168], [3.332, 6.493, 11.239], [1.85, 6.844, 13.779], [5.923, 6.235, 5.526], [10.247, 4.506, 8.836], [1.723, 9.815, 7.229], [6.281, 4.722, 6.098], [6.855, 5.044, 7.587], [4.933, 3.802, 6.17], [8.547, 2.899, 7.506], [9.44, 5.187, 6.433], [0.447, 2.175, 8.099], [0.943, 2.064, 6.529], [4.836, 10.209, 7.127], [3.778, 2.74, 12.61], [8.782, 2.842, 11.645], [3.574, 2.727, 20.544], [9.512, 8.961, 20.397], [0.613, 6.4, 24.6], [0.608, 8.842, 24.662], [9.362, 2.454, 24.239], [2.358, 6.449, 22.641], [4.108, 6.399, 24.598], [2.36, 1.202, 22.657], [2.358, 7.695, 24.23], [9.636, 7.308, 16.977], [2.507, 6.236, 19.609], [9.359, 9.174, 22.848], [7.12, 10.288, 18.095], [5.861, 2.454, 24.239], [4.348, 5.032, 21.032], [5.529, 3.272, 20.65], [5.958, 4.492, 19.168], [2.448, 7.9, 20.706], [5.856, 6.453, 22.641], [0.683, 10.255, 20.87], [0.612, 5.036, 23.123], [2.359, 3.92, 22.842], [7.61, 8.842, 24.663], [0.61, 3.598, 24.658], [2.564, 8.628, 18.887], [9.359, 7.698, 24.232], [5.906, 1.598, 19.667], [8.482, 2.96, 19.83], [8.063, 7.494, 20.288], [4.277, 9.062, 16.828], [2.776, 0.704, 18.571], [9.387, 5.904, 20.519], [4.11, 10.288, 23.139], [4.486, 7.829, 20.714], [9.362, 6.45, 22.645], [9.783, 3.266, 18.4], [7.611, 10.29, 23.142], [5.861, 3.924, 22.844], [7.611, 1.156, 24.616], [2.36, 2.452, 24.24], [0.61, 10.288, 23.14], [9.363, 3.92, 22.84], [7.613, 5.036, 23.121], [0.613, 1.155, 24.616], [4.108, 8.84, 24.66], [7.807, 1.113, 19.452], [4.111, 1.154, 24.615], [3.703, 10.332, 20.995], [5.729, 6.96, 18.514], [5.209, 5.345, 16.231], [0.983, 2.742, 19.534], [5.861, 9.178, 22.852], [7.613, 3.599, 24.654], [5.86, 1.206, 22.657], [5.859, 7.696, 24.23], [9.727, 5.509, 18.557], [8.164, 0.028, 16.364], [9.275, 1.28, 17.904], [4.109, 5.036, 23.123], [2.359, 9.175, 22.849], [7.828, 6.813, 16.688], [9.361, 1.201, 22.658], [0.594, 4.875, 21.037], [7.608, 6.402, 24.594], [0.465, 3.382, 16.59], [2.244, 1.111, 20.407], [9.935, 8.734, 18.464], [7.517, 5.116, 21.073], [4.109, 3.597, 24.656], [6.693, 5.389, 17.442], [2.308, 4.314, 20.069], [5.92, 6.441, 20.446], [6.464, 10.072, 15.455], [4.085, 0.483, 15.092], [3.533, 6.725, 17.497], [4.868, 9.793, 19.033], [9.134, 3.732, 14.979], [1.092, 5.505, 11.781], [7.988, 10.282, 20.891], [1.332, 9.914, 17.386], [5.576, 2.98, 15.264], [8.06, 4.274, 11.798], [4.113, 4.047, 13.437], [10.308, 0.453, 13.396], [8.118, 3.883, 17.001], [10.187, 5.978, 15.332], [4.449, 6.448, 13.301], [0.313, 7.507, 20.789], [9.474, 9.109, 15.921], [2.214, 5.17, 15.713]]}, "structure_after_r2SCAN": {"cell_angstrom": [10.5, 10.5, 30.0], "elements": "O Si O Si O O Si Si O Si O Si O O O O Si O O O O Si Si O O O Si O O O O O Si O O O O Si O O O O Si O O Si Si Si O O O Si O O Si O O O O O O Si Si O O O O O Si Si Si Si O Hf O O Hf O O O Hf Hf O O O Hf O Hf O Hf O O Hf O O O O Hf O O O O O Hf Hf O O Hf Hf O O Hf Hf O Hf O O Hf O O O O O O O O Hf O Hf O Hf O O O O O O Hf O O O Hf Hf Hf O O La La La Tl O La Tl O O La O O La O O O", "tags": "001110000111110001010111100110010101011101101011111100110110000000000011112222222112121111212222121111112121222222222121111222211122121211112111111111111111111111", "positions_angstrom": [[10.264, 2.8, 5.614], [2.263, 7.018, 7.158], [8.794, 1.622, 15.02], [6.24, 1.444, 11.49], [1.344, 7.757, 16.361], [3.798, 2.827, 8.403], [10.419, 5.594, 7.654], [8.931, 3.667, 6.123], [3.517, 6.931, 6.155], [2.741, 1.574, 14.812], [3.877, 0.729, 9.982], [4.23, 2.314, 9.848], [6.741, 6.391, 12.626], [4.32, 8.658, 10.103], [2.628, 7.058, 8.739], [5.298, 7.05, 7.979], [6.586, 6.3, 8.571], [2.9, 2.848, 15.843], [7.691, 7.498, 8.636], [8.807, 6.566, 10.803], [1.378, 5.684, 6.975], [2.061, 4.056, 16.541], [4.893, 9.816, 15.348], [9.177, 2.529, 10.118], [0.451, 0.185, 11.312], [4.754, 1.205, 6.462], [3.985, 2.627, 6.799], [6.101, 10.382, 11.065], [9.945, 2.772, 12.752], [5.816, 10.239, 8.432], [1.142, 0.468, 6.244], [4.644, 8.678, 14.27], [9.658, 3.0, 8.684], [2.637, 2.144, 13.294], [2.437, 2.69, 6.25], [1.405, 0.729, 15.085], [10.167, 6.987, 8.43], [7.466, 5.782, 11.369], [5.847, 2.369, 10.183], [5.166, 1.893, 12.616], [7.506, 3.908, 5.336], [1.671, 8.452, 10.684], [5.028, 10.067, 9.881], [3.308, 9.922, 7.554], [2.678, 4.507, 17.956], [5.055, 7.336, 6.392], [0.594, 9.577, 10.172], [9.063, 7.515, 9.498], [6.473, 5.676, 10.063], [7.738, 1.681, 12.038], [9.587, 8.924, 10.034], [1.261, 6.669, 15.103], [1.452, 8.335, 6.65], [1.031, 9.946, 8.651], [3.02, 7.671, 10.19], [3.456, 3.147, 11.001], [5.306, 8.948, 6.168], [3.369, 6.536, 11.25], [1.865, 7.084, 13.713], [5.923, 6.235, 5.526], [10.247, 4.506, 8.836], [1.723, 9.815, 7.229], [6.281, 4.722, 6.098], [6.855, 5.044, 7.587], [4.933, 3.802, 6.17], [8.547, 2.899, 7.506], [9.44, 5.187, 6.433], [0.447, 2.175, 8.099], [0.943, 2.064, 6.529], [4.836, 10.209, 7.127], [3.877, 2.928, 12.562], [8.791, 2.877, 11.641], [3.592, 3.026, 20.464], [9.524, 9.251, 20.31], [0.612, 6.686, 24.524], [0.607, 9.128, 24.586], [9.362, 2.74, 24.163], [2.358, 6.736, 22.566], [4.108, 6.685, 24.523], [2.359, 1.488, 22.582], [2.358, 7.982, 24.155], [9.65, 7.561, 16.914], [2.515, 6.518, 19.574], [9.358, 9.46, 22.773], [7.126, 10.565, 18.081], [5.861, 2.74, 24.164], [4.369, 5.33, 20.949], [5.577, 3.635, 20.537], [5.958, 4.823, 19.021], [2.447, 8.2, 20.657], [5.856, 6.74, 22.565], [0.691, 10.531, 20.794], [0.611, 5.323, 23.048], [2.359, 4.206, 22.766], [7.61, 9.128, 24.588], [0.609, 3.885, 24.582], [2.575, 8.893, 18.83], [9.359, 7.984, 24.156], [5.917, 1.923, 19.601], [8.477, 3.286, 19.753], [8.052, 7.771, 20.228], [4.192, 9.353, 16.762], [2.773, 0.986, 18.505], [9.375, 6.171, 20.449], [4.109, 10.575, 23.064], [4.487, 8.126, 20.667], [9.362, 6.736, 22.569], [9.785, 3.552, 18.328], [7.61, 10.576, 23.066], [5.861, 4.211, 22.769], [7.61, 1.443, 24.541], [2.36, 2.738, 24.164], [0.609, 10.575, 23.065], [9.363, 4.206, 22.764], [7.612, 5.322, 23.045], [0.612, 1.441, 24.54], [4.107, 9.126, 24.584], [7.803, 1.418, 19.401], [4.11, 1.44, 24.539], [3.688, 10.611, 20.923], [5.709, 7.29, 18.431], [5.228, 5.704, 16.083], [0.971, 3.038, 19.461], [5.86, 9.464, 22.776], [7.613, 3.885, 24.579], [5.86, 1.492, 22.582], [5.858, 7.982, 24.155], [9.721, 5.829, 18.471], [8.163, 0.254, 16.34], [9.237, 1.601, 17.827], [4.109, 5.322, 23.047], [2.358, 9.461, 22.773], [7.817, 7.21, 16.64], [9.36, 1.487, 22.583], [0.583, 5.163, 20.96], [7.607, 6.688, 24.519], [0.484, 3.65, 16.537], [2.258, 1.417, 20.336], [9.942, 9.03, 18.372], [7.473, 5.376, 20.993], [4.108, 3.883, 24.58], [6.695, 5.735, 17.311], [2.314, 4.601, 20.009], [5.951, 6.791, 20.362], [6.449, 10.292, 15.455], [4.09, 0.741, 15.014], [3.512, 6.99, 17.455], [4.862, 10.084, 18.958], [9.186, 3.925, 14.876], [1.174, 5.564, 11.804], [7.998, 10.572, 20.823], [1.39, 10.157, 17.288], [5.587, 3.17, 15.296], [8.048, 4.3, 11.816], [4.252, 4.236, 13.373], [10.227, 0.464, 13.411], [8.128, 4.239, 16.863], [10.187, 6.242, 15.257], [4.524, 6.636, 13.331], [0.299, 7.787, 20.706], [9.508, 9.387, 15.809], [2.224, 5.414, 15.63]]}, "run_times": ["melt and quench of 2 cells with the learned potential PET-MAD, 64 runs (162 atoms): 4,202 to 8,250 s each on 4 vCPUs (AMD EPYC).", "r²SCAN relaxation, 127 runs (162 atoms): 141 to 1,299 s each on 16 vCPUs (AMD EPYC, Intel Xeon).", "HSE06 single point, 4 runs (162 atoms): 503 to 770 s each on 16 vCPUs (AMD EPYC, Intel Xeon)."]}